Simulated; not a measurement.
{"formula": "Ca4TbO(BO3)3", "space_group": "Cm", "property": "lattice thermal conductivity", "of": {"temperature_K": 300}, "method": {"name": "the phonons' Boltzmann equation with three-phonon, four-phonon and isotope scattering, and wave-like tunnelling between branches, on forces from r²SCAN", "program": "Our DFT code, and phono3py 4.13, with our own scripts for the force constants, the four-phonon rates and the isotopes' scattering", "known_error": "In our test of r²SCAN near 300 K on 7 crystals with such strongly damped phonons, it was typically a factor of 1.4 from the measured value, and mostly too low. Our first tests had four-phonon rates from the quartic constants alone. With this record's method, on r²SCAN's or r²SCAN+rVV10's forces from our DFT code, 68 crystals' conductivities near 300 K lay a median of 12% above their measured values, and missed them by a factor of 1.3 on average. Most of those have no molecular ion."}, "notes": ["The crystal is taken as perfectly ordered, and any mixing of its elements on one kind of site, as in a solid solution, would usually lower the conductivity, and greatly if their masses differ widely.", "The conductivity is a mean over directions, for the perfect lattice as it is at 0 K, whether or not that survives to this temperature.", "The force constants were fitted to the forces in 142 randomly displaced supercells, with Born charges found by perturbation theory in our DFT code with r²SCAN.", "The strongest bonds set the cubic forces' share, which says little of a loosely held atom.", "The carriers' medians are weighted by the heat that each mode carries, and that of the free path needn't be the product of the other two. These medians follow whichever modes still carry the heat, so more scattering can raise them.", "Branches are counted from the lowest at each wavevector.", "The phonons' mesh has 390 wavevectors, and a listed mode's share of the heat is that of all its equivalent wavevectors together. The modes nearest Γ also stand for the longer waves that the mesh misses, so their shares, and those of the lowest frequencies, depend on the mesh. The four-phonon rates are sampled at random, so the lifetime and share of a mode that is scattered mostly that way can be far off.", "Tunnelling between branches is in the conductivity, and is left out of the shares of the heat and of the medians.", "The 4f levels of Tb, which scatter phonons and hold heat in a real crystal, are left out.", "An element's sites are numbered in the order in which the structure lists them.", "Wavevectors q are in the reciprocal axes of the conventional cell.", "Our tests of these vibrations against measurement had no crystal with a partly filled 4f shell in the core.", "The remaining notes are on the crystal's structure and ground state.", "Tb is calculated as trivalent, with its 4f electrons held in the core, so their moment and levels are left out. Its PAW file is pslibrary's, regenerated with an added f projector that was set by agreement with VASP.", "Tb's filled 4f level can really lie above the anions' bands, and narrow the gap greatly.", "The gap in r²SCAN is usually too narrow, unless a real 4f level lies inside it."], "caution": "Some of these results are doubtful; see the notes after them.", "values": {"conductivity_W_per_m_K": 1.6, "conductivity_by_axis_W_per_m_K": {"a": 1.4, "b": 1.4, "c": 2.0}, "isotopically_pure_conductivity_W_per_m_K": 1.7, "conductivity_in_100_nm_grains_W_per_m_K": 1.5, "conductivity_by_axis_within_one_100_nm_grain_W_per_m_K": {"a": 1.3, "b": 1.3, "c": 1.9}, "frequency_below_which_heat_is_carried_in_100_nm_grains_cm-1": {"50%": 92, "90%": 305}, "percent_of_heat_by_the_lowest_three_branches_in_100_nm_grains": 40, "lattice_thermal_diffusivity_mm2_per_s": 0.7, "isochoric_heat_capacity_MJ_per_m3_K": 2.3, "heat_carriers": {"median_free_path_nm": null, "median_speed_km_per_s": 2.7, "median_lifetime_ps": null, "percent_of_heat_capacity_that_carries_half_the_heat": null}, "frequency_below_which_heat_is_carried_cm-1": {"50%": 78, "90%": 283}, "percent_of_heat_by_frequency_cm-1": {"0 to 50": 31, "50 to 100": 28, "100 to 150": 11, "150 to 200": 12, "200 to 250": 6, "250 to 300": 4, "300 to 350": 2, "350 to 400": 2, "400 to 450": 3, "over 450": 2}, "percent_of_heat_by_branch": {"1": 13, "2": 24, "3": 8, "4": 12, "5": 4, "6": 3, "7 to 54": 35}, "modes_that_carry_the_most_heat": [{"branch": 1, "at": "q = (0, 1/3, 0)", "equivalent_wavevectors": 2, "frequency_cm-1": 19, "speed_km_per_s": 2.7, "lifetime_ps": null, "percent_of_heat": null}, {"branch": 2, "at": "q = (0, 0, 1/13)", "equivalent_wavevectors": 2, "frequency_cm-1": 27, "speed_km_per_s": 3.6, "lifetime_ps": null, "percent_of_heat": null}, {"branch": 2, "at": "q = (0, 1/3, 0)", "equivalent_wavevectors": 2, "frequency_cm-1": 28, "speed_km_per_s": 3.9, "lifetime_ps": null, "percent_of_heat": null}, {"branch": 2, "at": "q = (0, 1/3, 1/13)", "equivalent_wavevectors": 4, "frequency_cm-1": 37, "speed_km_per_s": 3.5, "lifetime_ps": null, "percent_of_heat": null}, {"branch": 4, "at": "q = (1/5, 0, 0)", "equivalent_wavevectors": 2, "frequency_cm-1": 57, "speed_km_per_s": 6.4, "lifetime_ps": null, "percent_of_heat": null}, {"branch": 4, "at": "q = (1/5, 0, −1/13)", "equivalent_wavevectors": 2, "frequency_cm-1": 64, "speed_km_per_s": 5.7, "lifetime_ps": null, "percent_of_heat": null}, {"branch": 2, "at": "q = (1/5, 1/3, −1/13)", "equivalent_wavevectors": 4, "frequency_cm-1": 45, "speed_km_per_s": 3.4, "lifetime_ps": null, "percent_of_heat": null}, {"branch": 1, "at": "q = (0, 0, 1/13)", "equivalent_wavevectors": 2, "frequency_cm-1": 21, "speed_km_per_s": 2.9, "lifetime_ps": null, "percent_of_heat": null}], "heat_capacity_weighted_anharmonic_linewidth_percent_of_frequency": 5.0, "cubic_forces_at_classical_thermal_displacements_percent_of_harmonic": 14, "four_phonon_percent_of_heat_carrying_phonons_scattering": 25, "tunnelling_percent_of_conductivity": 35}, "structure": {"cell": {"a": 8.064, "b": 15.968, "c": 3.536, "beta": 101.28}, "sites": [["Ca", "4b", 0, 0.1122, 0], ["Ca", "4b", 0.1215, 0.3171, 0.3268], ["Tb", "2a", 0.3605, 0, 0.6739], ["B", "2a", 0.7324, 0, 0.3723], ["B", "4b", 0.309, 0.1938, 0.7545], ["O", "2a", 0.1879, 0, 0.0945], ["O", "2a", 0.5581, 0, 0.2757], ["O", "4b", 0.1508, 0.1722, 0.5574], ["O", "4b", 0.3188, 0.4252, 0.4205], ["O", "4b", 0.3298, 0.2683, 0.9521], ["O", "4b", 0.4458, 0.1414, 0.75]], "relaxed_in": "r²SCAN", "starting_structure": "a calculated one from the Open Quantum Materials Database"}, "ground_state": {"method": "r²SCAN", "program": "our DFT code", "energy_above_hull_meV_per_atom": 2, "magnetic_order_without_4f_moments": "none"}, "notes_on_the_results": {"notes": ["The isotopes' scattering is by Tamura's formula, with each atom's density of modes from our own sum over 18,518 wavevectors, in place of phono3py's widths.", "The four-phonon rates are our own sum of the golden rule. Beside the quartic constants, their amplitude has the cubic ones in second order, which cancel much of the quartic term where stiff bonds swing.", "Resonances, which the three-phonon rates already count, are subtracted from the four-phonon ones, and a rate that then falls below zero is set to zero.", "The conductivity along b may not be converged, since the mesh of phonons has no more wavevectors along b than the coarser one that checks it.", "In a piezoelectric crystal single modes' lifetimes are sensitive to the dynamical quadrupoles, which are left out. So the listed modes have no lifetimes or shares of the heat, and only the speed is given for the carriers.", "The conductivity would be 32% higher without four-phonon scattering, and 1% lower in the relaxation-time approximation.", "Our own correction for the longest sound waves, which phono3py's mesh samples poorly, gives 9% of the conductivity.", "The grains' walls are taken to scatter every phonon. The conductivity in grains includes 0.56 W/(m K) of tunnelling, which was calculated again with the walls' scattering added to the modes' widths. The values by axis within one grain include tunnelling.", "Tunnelling isn't calculated again for the mean values without four-phonon scattering and with one isotope of each element, but is held at 0.56 W/(m K).", "By the fitted force constants, the lowest optical mode at Γ is 51 cm⁻¹, with 48% of its kinetic energy on O (17% on O3 and 13% on O5), 29% on Ca (20% on Ca2) and 23% on Tb; and the lowest mode of the waves that double the cell, at q = (1/2, 1/2, 0), is 43 cm⁻¹, with 43% of its kinetic energy on Tb, 37% on O (11% on O5 and 10% on O2) and 18% on Ca (12% on Ca2). A mode can be low because its atoms are heavy, so these shares needn't show which atom is held most loosely.", "At 300 K its phonons are strongly damped. Heat then also shifts their frequencies, which is left out, and can change the value by a third or more.", "A separate calculation of its harmonic spectrum, by frozen waves, found no imaginary mode at its own wavevectors."]}, "run_times": {"this_property": ["Drawing of randomly displaced supercells: 2 s on 4 vCPUs (AMD EPYC).", "Our DFT code, r²SCAN single point, 132 runs: from 7 s (54 atoms, 2×2×2 k-mesh) to 24 s (72 atoms, 2×2×2 k-mesh) on 16 vCPUs, summing to 24 min.", "Our DFT code, r²SCAN single point, 14 runs: from 12 s (54 atoms, 4 k-points) to 23 s (90 atoms, 2 k-points) on 4 vCPUs (AMD EPYC), summing to 4.3 min.", "Our DFT code, r²SCAN DFPT permittivity and Born charges with their ground state (18 atoms, 48 k-points): 79 s on 16 vCPUs (AMD EPYC).", "phono3py and our own script, phonon Boltzmann transport with three-phonon scattering and randomly sampled four-phonon processes, after a fit of force constants to given forces (18 atoms, 390 three-phonon q-points): 16 min on 16 vCPUs (AMD EPYC).", "Together these used 11 vCPU-hours."]}}